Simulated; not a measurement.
{"material": "MnPdGe on Si(001)", "family": "metallic compounds on silicon and germanium", "design": {"semiconductor": "Si", "face": "(001)", "contact": "MnPdGe"}, "method": "Our DFT code. The contact is strained by up to 7% to fit the semiconductor's face, in up to eight orientations. For each, the learned potential PET-MAD searches where the two crystals end and how their outer atoms lie. Cells are ranked by its interface energy plus its energy for straining 1 nm of the contact. The lowest four, of those within 0.4 J/m² of the lowest, are relaxed in r²SCAN with PAW at 480 eV. Each alternates semiconductor and contact, with no vacuum and two interfaces, which are searched separately. Unless the face is polar, its barrier is the mean of the two. The electrostatic potential in the semiconductor's middle places the bulk's HSE06 band edges against r²SCAN's Fermi level, and the result is the mean over the cells. A cell's k-mesh is shifted to leave out the zone's centre and its other high-symmetry points, so that r²SCAN's narrow gap holds the Fermi level back less. VASP supplied the edges' small steps from the k-mesh to the true extrema, and the valence edge's rise by spin–orbit coupling.", "check_against_measurements": {"summary": "This method failed its comparison with measurements on such contacts. Against published barriers of 12 compound contacts on Si and Ge, half of them sputtered nitrides and most with one reading, it was 0.30 eV off (root mean square). The difference between two contacts was 0.36 eV off, which is worse than the 0.26 eV of predicting none, and had the right sign in only 7 of 18 pairs that differ by 0.2 eV or more. Three of the nitrides, including the worst miss, had an amorphous layer at the interface, which the calculation lacks, but it fails without them too. SiGe and interface energies are unchecked. So these values are this method's, and aren't known to be a real contact's.", "properties": {}}, "no_result": "1 of its 1 cells gave no result, as their electrons didn't reach self-consistency, their distances or energies were impossible, or their runs were lost.", "run_times": ["structure search with the learned potential PET-MAD, 3 runs (189 to 250 atoms): 1,003 to 1,331 s each on 16 vCPUs (AMD EPYC)."]}